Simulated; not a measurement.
{"formula": "Ba2ZnSi2", "space_group": "C2/m", "property": "Bader charges", "method": {"name": "r²SCAN, with Bader's analysis of the density", "program": "our DFT code", "known_error": "In our tests on over 100 crystals, our DFT code's and VASP's mean charges of an element differed by 0.01 e in the median, and by about 0.3 e at most, in perchlorates, where our DFT code's match a calculation with all the electrons."}, "notes": ["Sites are numbered by element in the order of the structure's list, and are given only where an element's atoms differ by 0.05 e or more.", "A Bader charge is not an oxidation state: in a salt it's usually smaller, and in an alloy it also counts how the atoms share the space.", "Our own script averages the atoms' charges, and gives any maximum of the density on a bond between two like atoms of a non-metal or metalloid to those atoms.", "Electrons between the atoms, as in an electride, count as an atom's unless the density has a maximum there."], "caution": "The crystal's structure or ground state is in some doubt; see the notes after the results.", "structure": {"cell": {"a": 12.369, "b": 4.504, "c": 11.282, "beta": 115.1}, "sites": [["Ba", "4i", 0.12, 0, 0.4141], ["Ba", "4i", 0.2805, 0, 0.8473], ["Zn", "4i", 0.4551, 0, 0.1871], ["Si", "4i", 0.0307, 0, 0.9124], ["Si", "4i", 0.4155, 0, 0.3922]], "relaxed_in": "r²SCAN", "starting_structure": "a calculated one from the Alexandria database"}, "values": {"mean_charges_e": {"Ba": 1.15, "Zn": -0.21, "Si": -1.05}, "charges_of_unlike_sites_e": {"Ba1": 1.08, "Ba2": 1.22, "Si1": -0.92, "Si2": -1.17}, "mean_basin_volumes_Å3": {"Ba": 29.4, "Zn": 22.0, "Si": 30.8}}, "ground_state": {"method": "r²SCAN", "program": "our DFT code", "energy_above_hull_meV_per_atom": 71, "magnetic_order": "ferromagnetic", "kind_of_order_is_decided_in_this_method": false}, "notes_on_the_results": {"notes": ["The remaining notes are on the crystal's structure and ground state.", "DFT often gives a metal weak moments that the real one lacks, so this one's may not be real."]}, "run_times": {"this_property": ["Our DFT code, r²SCAN single point with Bader charges (10 atoms, 384 k-points, spin-polarised): 50 s on 16 vCPUs (AMD EPYC)."]}}